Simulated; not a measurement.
{"formula": "Mn3CuAl4", "space_group": "Pmmm", "property": "magnetic moments under pressure", "method": {"name": "r²SCAN, from cells of slightly less and more volume with the shape and atoms relaxed, at 0 K", "program": "dft", "known_error": "In our tests of r²SCAN on three strongly magnetic metals, the net moment's fall with pressure was within 12% of the measured one in two of them, but three times too small in YFe₂, and in 29 crystals whose d ln m/d ln V was 1 or more, another meta-GGA found no magnetic order in half, and typically differed by a factor of two in the rest."}, "notes": ["r²SCAN can give V, Cr or Mn moments that are too large, or that the real metal lacks, and may then make it far too soft. In one test, on ten metals in which a third or more of the atoms were of those elements and had at least 1 μB, three bulk moduli were 24 to 43% below the measured ones, and the rest within 18%.", "The remaining notes are on the crystal's structure and ground state.", "r²SCAN can give a metal moments that are too large, or that the real one lacks, and can choose the wrong order.", "r²SCAN's large moments on Mn made several metals' volumes over 5% too large in our tests."], "caution": "The crystal's structure or ground state is in some doubt; see the notes after the results.", "values": {"log_moment_slope_with_log_volume": 1.25, "hydrostatic_bulk_modulus_GPa": 98.0}, "structure": {"cell": {"a": 3.441, "b": 3.936, "c": 7.979}, "sites": [["Mn", "1a", 0, 0, 0], ["Mn", "2r", 0, 0.5, 0.2519], ["Cu", "1c", 0, 0, 0.5], ["Al", "1f", 0.5, 0.5, 0], ["Al", "1h", 0.5, 0.5, 0.5], ["Al", "2s", 0.5, 0, 0.2473]], "relaxed_in": "r²SCAN", "starting_structure": "a calculated one from the Alexandria database"}, "ground_state": {"method": "r²SCAN", "program": "dft", "energy_above_hull_meV_per_atom": 17, "magnetic_order": "antiferromagnetic"}, "notes_on_the_results": {"notes": ["With 2% less and more volume (steps of 0.02 in ln V), and the shape and atoms relaxed, in the same magnetic order, the pressure changes by +2.03 and −1.89 GPa, which is a bulk modulus of 98.0 GPa. Each 1% of volume changes a by 0.53%, b by 0.23% and c by 0.23%.", "The integral of the spin density's size, which is 1.29 μB per atom, changes by −2.56% when squeezed and by +2.43% when stretched, so d ln m/d ln V is 1.25.", "The remaining notes are on the crystal's structure and ground state.", "The crystal's relaxation moved far from the starting structure.", "Another structure of this formula, one built by analogy with a form of Mn₃CoAl₄, in space group P4/mmm, lies 15 meV per atom below the crystal."]}, "run_times": {"this_property": ["r²SCAN relaxation in a fixed cell, 6 runs (16 atoms, 400 k-points, spin-polarised): from 20 s (2 steps) to 28 s (3 steps) on 16 vCPUs (AMD EPYC), summing to 2.5 min."]}}